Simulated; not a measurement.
{"title": "Diffusion of Hf through Nb₂N, by Nb vacancies", "series": ["Guests in Nb₂N, on the Nb site", "Hf in conducting nitrides, on a metal's site"], "method": "Plane-wave PAW DFT in our DFT code, in a neutral periodic cell of the ideal crystal, of fixed size, at 0 K, with no zero-point energy or spin–orbit coupling. The learned potential PET-OMat-S 1.0 proposed starting structures, and gives none of the values. r²SCAN relaxed them with quicker settings: a 2×2×2 k-mesh, a smearing of 0.2 eV, coarser grids, larger cores for a host's late metals, and plane waves that fade out around 390 eV. r²SCAN's energies are single points at those structures, on a 6×6×6 mesh (interpolated from a coarser one) with that cutoff at 510 eV and a search for lower electronic and magnetic states, and are extrapolated from a smearing of 0.1 eV to none. PBEsol, RPBE and optB86b-vdW gave single points on the coarse mesh, with spin only where r²SCAN has moments and with those structures stretched to each one's own lattice, and take r²SCAN's correction for the mesh.", "search": "The potential found 27 forms and tried 106 paths between them. r²SCAN then made 18 relaxations, screened the saddles that could matter by single points, and made 13 climbing-image elastic bands, from bent starts. No saddle's vibrations were calculated. The search allows one vacancy, within 5.5 Å of the guest, and at most one host atom on a wrong site, so it leaves out clusters of vacancies. This is diffusion through the perfect lattice, while in a real film grain boundaries are often much faster.", "definitions": "The migration barrier is the highest saddle of the lowest path found on which the guest can travel without end, over the defect's lowest form. The pair has to travel as a whole, so the vacancy must also get round the guest, or leave it and come back. A binding energy is positive where the two attract. The activation energies are the highest saddle over the lone guest on its site, with and without the cost of making the vacancy, and hold at low temperature while few guests are paired. But where a vacancy costs less than the binding energy, most guests on these sites are paired in equilibrium, so the one with equilibrium vacancies counts from the pair, and equals the migration barrier. Clusters aren't allowed for. A guest that prefers another sort of site has to pay that difference too. A removed host atom goes to a reservoir at either of two limits. Each is where the host meets that pure element (body-centred cubic Nb; N₂ gas) or, if that comes first, where the other element's vacancies cost nothing. Each method has its own limits, which are named as in r²SCAN. These are outer bounds, which ignore antisites, the host's other compounds and any that the guest would form. A relaxation volume is by how much the defect would swell the crystal at a fixed shape (which the bulk modulus also assumes), and directions are on the conventional cell's three axes.", "known_errors": "Against measurements, the main method's activation energies with equilibrium vacancies, taken at a pure element's chemical potential or midway between the two and not at these records' narrower limits, were 51% off on average (2.25 eV, and at worst 101% too high, for Mo in MoSi₂) for 10 cases in TiC, ZrC, NbC, NiAl, MoSi₂, TiSi₂, CoSi₂ and TiN, and 9 were too high. That misses our mark for the values. The other functionals erred alike. The cell's size and the search's limits explain a part. The rest, which wasn't tested, is probably that real samples are off stoichiometry, and diffuse by clusters of defects or along boundaries. So diffusion in a real film may be many decades faster. The barrier wasn't checked apart from the other terms. In tests, a final mesh 1.6 times as dense moved 9 barriers by 0.01 eV on average (0.4% of their size, and 0.03 eV at most), and 21 vacancies' formation energies by 0.03 eV on average (1.4% of their size, and 0.13 eV at most). Cells of twice the size moved 14 barriers by 0.09 eV on average (3.0% of their size, and 0.39 eV at most), and 12 vacancies' formation energies by 0.07 eV on average (2.3% of their size, and 0.29 eV at most). VASP in our DFT code's place moved 7 barriers by 0.01 eV on average (0.3% of their size, and 0.02 eV at most), and 4 vacancies' formation energies by 0.01 eV on average (0.3% of their size, and 0.02 eV at most). The search can miss a lower path or form. Of 53 routes that a test searched again, twice as hard and with other potentials, 4 ended with a saddle or a resting form over 0.1 eV lower, and 2 with one that much higher, by up to 23% of the barrier. Binding energies are less sure in proportion. The denser mesh moved 7 of them by 0.03 eV on average (9% of their size, and 0.06 eV at most), and the larger cells moved 10 by 0.04 eV (10%, and 0.14 eV at most).", "host": {"name": "Nb₂N", "structure": "ε-Fe₂N type, a hexagonal metal with half its octahedral holes filled", "space_group": "P-31m (162)", "r²SCAN lattice constants, Å": [5.304, 5.304, 4.977], "r²SCAN bulk modulus, GPa": 270, "supercell": "108 sites, at least 11.72 Å from their images", "formation energy, eV per atom": {"r²SCAN": -1.05, "PBEsol": -1.07, "RPBE": -0.81, "optB86b-vdW": -1.05}, "r²SCAN mean Bader charges, e": {"Nb": 0.89, "N": -1.78}, "r²SCAN chemical potentials, in eV from the pure elements'": {"Nb-rich": {"Nb": 0.0, "N": -3.15}, "N-rich": {"Nb": -1.58, "N": 0.0}}}, "values": {"migration barrier, eV": {"r²SCAN": 3.14, "PBEsol": 3.2, "RPBE": 3.0, "optB86b-vdW": 3.09}, "vacancy's formation energy, eV": {"against pure Nb": {"r²SCAN": 2.93, "PBEsol": 3.18, "RPBE": 2.66, "optB86b-vdW": 3.1}, "Nb-rich": {"r²SCAN": 2.93, "PBEsol": 3.18, "RPBE": 2.66, "optB86b-vdW": 3.1}, "N-rich": {"r²SCAN": 1.35, "PBEsol": 1.58, "RPBE": 1.44, "optB86b-vdW": 1.52}}, "activation energy with equilibrium vacancies, eV": {"Nb-rich": {"r²SCAN": 6.06, "PBEsol": 6.38, "RPBE": 5.64, "optB86b-vdW": 6.18}, "N-rich": {"r²SCAN": 4.48, "PBEsol": 4.77, "RPBE": 4.43, "optB86b-vdW": 4.61}}, "binding energy of the lowest pair, eV": {"r²SCAN": 0.01, "PBEsol": 0.01, "RPBE": 0.01, "optB86b-vdW": 0.01}, "activation energy at a fixed concentration of vacancies, eV": {"r²SCAN": 3.13, "PBEsol": 3.19, "RPBE": 2.99, "optB86b-vdW": 3.08}, "r²SCAN binding energy of a pair 4.98 Å apart, partly with the quicker settings, eV": 0.0, "the path's highest hop that moves the guest": {"in which": "the guest moves 2.94 Å", "its top over the lowest pair, eV": {"r²SCAN": 3.03, "PBEsol": 3.0, "RPBE": 2.84, "optB86b-vdW": 2.92}}, "directions": "That barrier is for travel within the (0 0 1) plane or any equivalent. A vacancy that goes further than 5.5 Å from the guest wasn't tried, and might open more directions at that barrier.", "migration barrier in all three dimensions (an upper bound), eV": {"r²SCAN": 3.75, "PBEsol": 3.74, "RPBE": 3.58, "optB86b-vdW": 3.63}, "agreement": "r²SCAN, PBEsol, RPBE and optB86b-vdW put the migration barrier from 3.00 to 3.20 eV, a spread of 6% of r²SCAN's value."}, "rates": {"about": "Each is log₁₀ of a rate in s⁻¹, as ν exp(−E/kT) with that functional's energy. ν is 4.2 THz, the frequency in a sine-shaped well of the limiting hop's r²SCAN height, length and mass. That leaves out the entropy and the number of equivalent hops, which can add two or more decades, and an error of 0.1 eV is 0.75 decades at 400 °C.", "one pair's passages over the highest saddle": {"100 °C": {"r²SCAN": -29.7, "PBEsol": -30.6, "RPBE": -27.8, "optB86b-vdW": -29.2}, "400 °C": {"r²SCAN": -10.9, "PBEsol": -11.4, "RPBE": -9.8, "optB86b-vdW": -10.5}, "800 °C": {"r²SCAN": -2.1, "PBEsol": -2.4, "RPBE": -1.4, "optB86b-vdW": -1.9}}}, "the lowest form, in r²SCAN": {"form": "The guest is on a site of Nb, 0.02 Å from its centre. Empty site: Nb (5.3 Å from the guest).", "guest's nearest atoms' distances, Å": {"N": [2.19, 2.19, 2.22]}, "guest's Bader charge, e": 1.37, "guest's Bader volume, Å³": 13.9, "guest's moment, μB": 0.0, "relaxation volume, Å³": -1.8, "atoms around the guest (x y z from it, Å)": "N 1.78 0.00 -1.27; N -0.89 -1.54 -1.27; N -0.92 1.59 1.25; Nb 0.87 -1.50 2.49; Nb -1.79 0.02 2.46; Nb 0.87 1.56 2.46; Nb 2.65 -1.57 0.00; Nb 0.03 -3.07 0.00; Nb 2.66 1.55 -0.03; Nb -2.67 -1.53 -0.03; Nb 0.89 -1.55 -2.51; Nb 0.90 1.54 -2.53; Nb -1.78 -0.01 -2.53; Nb 0.00 3.11 0.02; Nb -2.69 1.56 0.02"}, "the highest saddle, in r²SCAN": {"on a hop in which": "an atom of Nb moves 2.98 Å", "that atom's nearest atoms' distances, Å": {"N": [2.02, 2.4], "Nb": [2.58]}, "guest's nearest atoms' distances, Å": {"N": [2.16, 2.2, 2.23]}, "guest's Bader charge, e": 1.45, "guest's Bader volume, Å³": 14.1, "guest's moment, μB": 0.0, "relaxation volume, Å³": 1.2, "atoms around the guest (x y z from it, Å)": "N 1.76 0.00 -1.25; N -0.95 -1.53 -1.26; N -1.00 1.58 1.22; Nb 0.83 -1.52 2.43; Nb 2.53 1.66 -0.02; Nb 0.82 -1.48 -2.52; Nb 0.76 1.57 2.49; Nb -0.08 -3.05 0.01; Nb -1.87 0.03 2.44; Nb 0.81 1.57 -2.53; Nb -0.12 3.12 -0.01; Nb -1.85 0.00 -2.53; Nb -2.74 -1.51 -0.03; Nb -2.76 1.55 -0.03"}, "path": {"about": "Energies here are r²SCAN's with the quicker settings, over form A, which is the lowest with the final ones. These hops can be repeated without end, and each round advances the guest by 2.65 Å along [1 1 0] on average.", "forms": {"A": {"energy, eV": 0.0, "form": "The guest is on a site of Nb, 0.02 Å from its centre. Empty site: Nb (5.3 Å from the guest)."}, "B": {"energy, eV": 0.02, "form": "The guest is on a site of Nb, 0.02 Å from its centre. Empty site: Nb (5.3 Å from the guest)."}, "C": {"energy, eV": 0.05, "form": "The guest is on a site of Nb, 0.06 Å from its centre. Empty site: Nb (3.0 Å from the guest)."}, "D": {"energy, eV": 0.03, "form": "The guest is on a site of Nb, 0.02 Å from its centre. Empty site: Nb (5.3 Å from the guest)."}, "E": {"energy, eV": 0.07, "form": "The guest is on a site of Nb, 0.01 Å from its centre. Empty site: Nb (4.3 Å from the guest)."}, "F": {"energy, eV": 0.01, "form": "The guest is on a site of Nb, 0.08 Å from its centre. Empty site: Nb (3.0 Å from the guest)."}}, "hops": [{"from": "A", "to": "B", "in which": "an atom of Nb moves 2.89 Å", "top, eV": 2.88}, {"from": "B", "to": "C", "in which": "an atom of Nb moves 2.87 Å", "top, eV": 2.91}, {"from": "C", "to": "D", "in which": "an atom of Nb moves 2.98 Å", "top, eV": 3.09}, {"from": "D", "to": "E", "in which": "an atom of Nb moves 2.89 Å", "top, eV": 2.95}, {"from": "E", "to": "F", "in which": "an atom of Nb moves 2.89 Å", "top, eV": 2.94}, {"from": "F", "to": "C", "in which": "the guest moves 2.94 Å", "top, eV": 3.0}, {"from": "C", "to": "B", "in which": "an atom of Nb moves 2.87 Å", "top, eV": 2.91}, {"from": "B", "to": "A", "in which": "an atom of Nb moves 2.89 Å", "top, eV": 2.88}]}, "run_times": ["r²SCAN relaxation of the perfect supercell, in our DFT code (108 atoms): 61 s on 16 vCPUs (AMD EPYC).", "r²SCAN single points at the full cutoff, on the fine mesh with a search for lower electronic states, and on the coarse mesh, in our DFT code, 2 runs (107 to 108 atoms): 606 to 679 s each on 16 vCPUs (AMD EPYC).", "single points in PBEsol, RPBE, optB86b-vdW, in our DFT code, 2 runs (107 to 108 atoms): 134 to 146 s each on 8 vCPUs (AMD EPYC).", "relaxations of a reference crystal or molecule in each functional, in our DFT code, 8 runs (1 to 9 atoms): 7 to 87 s each on 8 vCPUs (AMD EPYC).", "a search for forms and paths with the learned potential PET-OMat-S 1.0, which only proposes structures (107 atoms): 921 s on 8 vCPUs (AMD EPYC).", "a stretch of the search for the lowest path, which is many r²SCAN relaxations and elastic bands, in our DFT code (107 atoms): 247 s on one H100.", "r²SCAN single points at the full cutoff, on the fine mesh with a search for lower electronic states, and on the coarse mesh, in our DFT code, 10 runs (107 to 108 atoms): 31 to 37 s each on one H100.", "single points in PBEsol, RPBE, optB86b-vdW, in our DFT code, 2 runs (107 to 108 atoms): 11 to 47 s each on one H100.", "a search for single sites' forms with the learned potential PET-OMat-S 1.0, which only proposes structures, 2 runs (107 to 108 atoms): 94 to 229 s each on 4 vCPUs (AMD EPYC, Intel Xeon).", "r²SCAN relaxations of one site, in our DFT code, 2 runs (107 to 108 atoms): 93 to 442 s each on 8 vCPUs (AMD EPYC, AMD EPYC 9755)."]}